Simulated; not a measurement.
{"film": "amorphous In–Zn oxide (In:Zn = 1:1)", "defect": "one added H", "method": "Plane-wave PAW DFT in VASP 6.6.1, with the potentials In_d, Ga_d_GW, Zn, O and H, at 450 eV, in a periodic amorphous cell of about 72 metal atoms, made self-consistent at the one k-point (¼, ¼, ¼). Each run begins with a rough one in PBEsol, which in a charged cell gives a BRMIX warning, as it starts from neutral atoms. Every run is a single point at a structure that r²SCAN relaxed in our DFT code, in a cell that a learned potential had quenched. A defect's structure is a minimum from a search about one site. It needn't be the lowest there, nor its charge the stable one. The cell has one defect for about 100 O, and a uniform background cancels any charge. Its O are matched to the perfect film's by the least movement, which also names any vacant site, and a distance from the defect is from the nearest of that site and its H. r²SCAN and LAK are meta-GGAs, and HSE06 is a screened hybrid. A quadrupole coupling, as NMR sees it, is C_Q = eQV_zz/h, where V_zz is the largest principal value in size of the electric field gradient at the nucleus, with the atoms at rest and no spin. η is that tensor's asymmetry, from 0 to 1, and near 1 the sign of C_Q means little. Q is 2.85783 for ²H, −25.58 for ¹⁷O, 772 for ¹¹⁵In, 107 for ⁷¹Ga and 122 for ⁶⁷Zn, in mb (Pyykkö, Mol. Phys. 116, 1328, 2018), the last good to 8%. The cores are frozen, so their polarisation is left out. The atoms described are any H, any hydroxyl's O, the nearest metal to any H on metal and, where electrons are trapped, the nearby metal or pair of metals whose spheres gain most s electrons in r²SCAN. Beside an H, those must also match the metals that hold the electrons in our DFT code. If that leaves no O or no metal, the most changed one is added, which is that within 4 Å whose 1s level the defect moves most, up or down. In, Ga and Zn count as bonded to O within 2.65, 2.35 and 2.5 Å, and to H within 2.45, 2.2 and 2.25, and H to O within 1.3.", "film's_making": "The film is modelled by 7 cubic, periodic and stoichiometric cells of 162 atoms, with no surface and no hydrogen of their own. A learned potential cooled each from a melt, at 10 K/ps from 1,900 to 700 K, at no pressure. 5 more of this film's cells were dropped for beginning to crystallise. r²SCAN relaxed the cells to zero pressure, though a cube keeps a shear stress of about 1 GPa, and aged them: it put a vacancy (neutral, and +2) or a proton at each O, or a hydride beside each metal atom, relaxed, undid that and relaxed again, and kept any form that was over 0.04 eV lower with no O–O or metal–metal bond. A wider search can still find lower ones. A sputtered or ALD film isn't made so, and its structure may differ.", "known_errors": "Against PySCF's r²SCAN with all electrons in 11 small molecules, the gradients at In, Ga and Zn were on average 10 to 12% too small with the usual potentials, and 2 to 4% with semicore ones, which free the next s and p shells. With either they were about 4% too small at O, and 3% too large at H. In four cells of amorphous InGaZnO₄, semicore potentials raised In's by 10%, Ga's by 9% and Zn's by 4%. No value here is corrected for that. In five defects' cells with the usual potentials, a cutoff of 600 eV or four k-points moved an element's in r²SCAN by under 1% on average. No larger cell was tried, and no second code has repeated a film.", "lab_check": "Against seven measured couplings of Zn, Ga and O in crystalline oxides and hydroxides, r²SCAN's median miss was 20%, which misses our bar of 15%, LAK's 20% and HSE06's 18%. r²SCAN's were 20 to 26% too small at three Ga, 43% at the one Zn, and up to 17% too large at three O. With semicore potentials, which we tried afterwards, its median miss was 18%. We found none at In or H, or in a film.", "series": "Quadrupole couplings: added H atoms in amorphous In–Zn oxide (In:Zn = 1:1)", "cell": {"name": "cell 7, site 108", "atoms_with_no_defect": "In36 Zn36 O90", "side_Å": 12.81, "film's_density_g/cm³": 6.32}, "charge": "−1", "hydrogen_is": "a hydroxyl", "atoms_within_4_Å_of_the_defect_or_described_below,_by_their_numbers_in_this_cell,_xyz_in_Å": "H 162: 0.00 0.00 0.00; O 77: -0.23 -0.13 -0.94; O 110: 0.32 0.30 1.94; Zn 60: 1.57 1.88 0.74; O 111: -0.44 -2.45 0.67; Zn 65: 0.74 -1.56 1.95; O 80: 2.43 0.82 -0.56; In 8: -0.04 -2.30 -1.37; In 9: -0.98 1.75 -1.77; Zn 42: -1.60 0.75 2.37; O 138: 0.39 2.92 -0.49; O 144: -2.95 0.25 1.03; In 19: 2.05 0.43 -2.59; In 3: -3.10 -1.72 0.65; O 108: -0.82 -1.46 -3.19; Zn 55: -1.00 3.50 0.68; O 74: 0.62 1.85 -3.15; O 95: -2.84 0.82 -2.27; O 135: -2.67 -2.47 -1.19; Zn 52: 1.54 0.96 3.37; O 98: -1.61 2.70 2.28; O 93: -2.42 2.99 -0.58; O 140: 2.30 -2.98 -1.31; In 35: 3.56 -2.09 -3.01", "about_this_form": ["In r²SCAN this form's highest filled level lies over the conduction edge or within 0.3 eV of it, so in a larger cell the band may take its electrons.", "Its H is bonded as at charge +1, and metals nearby trap the two further electrons. Except in Ga-rich films with no In, such forms nearly always lie over their site's form at +1 in HSE06, even with the Fermi level at the conduction edge.", "The film doesn't go back once this defect is undone, so its changes include a lasting rearrangement."], "nuclei": [{"nucleus": "²H of atom 162", "is": "a hydroxyl's H", "neighbours_(and_how_many_O_each_metal_has)": "nearest O at 0.974 and 1.99 Å; its O has In at 2.19 Å (6 O), In at 2.22 Å (6 O)", "C_Q_MHz": {"r²SCAN": 0.267, "LAK": 0.266, "HSE06": 0.268}, "η": {"r²SCAN": 0.1, "LAK": 0.1, "HSE06": 0.1}}, {"nucleus": "¹⁷O of atom 77", "is": "a hydroxyl's O", "neighbours_(and_how_many_O_each_metal_has)": "In at 2.19 Å (6 O), In at 2.22 Å (6 O); H at 0.974 Å", "from_the_defect_Å": 0.97, "in_the_perfect_film": "In at 2.14 Å (5 O), In at 2.15 Å (5 O), In at 2.30 Å (5 O), In at 2.39 Å (6 O)", "moved_from_there_Å": 3.0, "in_the_perfect_film_in_r²SCAN": {"C_Q_MHz": 2.26, "η": 0.13}, "C_Q_MHz": {"r²SCAN": 6.79, "LAK": 6.68, "HSE06": 7.0}, "η": {"r²SCAN": 0.64, "LAK": 0.75, "HSE06": 0.6}}, {"nucleus": "¹¹⁵In of atom 19", "is": "a metal with a share of the trapped electrons", "neighbours": "O at 2.09, 2.10 and 2.18 Å; nearest metal In at 2.96 Å", "from_the_defect_Å": 3.32, "in_the_perfect_film": "O at 2.05, 2.06, 2.10, 2.14 and 2.58 Å; nearest metal Zn at 3.09 Å", "moved_from_there_Å": 0.6, "s_electrons_gained_in_r²SCAN": 0.13, "in_the_perfect_film_in_r²SCAN": {"C_Q_MHz": -156, "η": 0.85}, "C_Q_MHz": {"r²SCAN": 187, "LAK": 195, "HSE06": 202}, "η": {"r²SCAN": 0.84, "LAK": 0.96, "HSE06": 0.87}}, {"nucleus": "¹¹⁵In of atom 35", "is": "a metal with a share of the trapped electrons", "neighbours": "O at 2.15, 2.28, 2.28 and 2.30 Å; nearest metal In at 2.96 Å", "from_the_defect_Å": 5.11, "in_the_perfect_film": "O at 2.14, 2.15, 2.21, 2.23 and 2.24 Å; nearest metal Zn at 3.00 Å", "moved_from_there_Å": 0.11, "s_electrons_gained_in_r²SCAN": 0.09, "in_the_perfect_film_in_r²SCAN": {"C_Q_MHz": 229, "η": 0.4}, "C_Q_MHz": {"r²SCAN": -197, "LAK": -195, "HSE06": -211}, "η": {"r²SCAN": 0.93, "LAK": 0.98, "HSE06": 0.94}}], "other_atoms_within_4_Å": {"columns": "the atom (and its neighbours), its distance from the defect in Å, C_Q in MHz in the perfect film in r²SCAN, the same here in r²SCAN, LAK and HSE06, and η here in r²SCAN", "rows": ["O 110 (Zn4) 1.99 -2.15 -2.04 -1.97 -2.07 0.82", "Zn 60 (4 O) 2.56 -22.4 32.3 33.0 33.2 0.92", "O 111 (In2Zn) 2.58 -5.16 -3.41 -3.12 -3.71 0.63", "Zn 65 (4 O) 2.60 25.0 19.5 19.8 20.0 0.80", "O 80 (InZn2) 2.63 3.50 4.58 4.23 4.83 0.78", "In 8 (6 O, was 5 O) 2.68 177 288 285 301 0.63", "In 9 (6 O, was 5 O) 2.68 289 -171 -169 -180 0.20", "Zn 42 (4 O) 2.96 -8.8 8.5 8.6 8.7 0.81", "O 138 (InZn3) 2.99 2.28 2.38 2.34 2.41 0.89", "O 144 (In2Zn) 3.14 5.23 5.31 4.86 5.63 0.29", "In 3 (4 O) 3.60 289 325 322 344 0.15", "O 108 (In3Zn, was In3) 3.61 4.26 5.22 4.94 5.43 0.68", "Zn 55 (4 O) 3.70 21.5 27.2 27.6 27.5 0.51", "O 74 (In3) 3.71 5.17 4.70 4.39 4.99 0.61", "O 95 (In4) 3.73 -2.12 1.15 0.98 1.30 0.67", "O 135 (In4, was In3) 3.82 5.79 4.16 3.90 4.36 0.21", "Zn 52 (4 O) 3.83 -19.6 -17.4 -17.7 -18.1 0.71", "O 98 (InZn3) 3.88 -1.86 -1.75 -1.74 -1.77 0.12", "O 93 (In2Zn2) 3.89 -2.13 2.44 2.36 -2.53 0.97", "O 140 (In3Zn) 3.99 2.71 3.11 2.92 3.33 0.92"]}, "run_times": ["r²SCAN ground state, with core levels and field gradients, in VASP, 2 runs (162 to 163 atoms): 469 to 746 s each on 16 vCPUs (AMD EPYC, Intel Xeon).", "LAK ground state, with core levels and field gradients, in VASP (163 atoms): 785 s on 16 vCPUs (AMD EPYC).", "HSE06 ground state, with core levels and field gradients, in VASP (163 atoms): 2,139 s on 16 vCPUs (AMD EPYC)."]}